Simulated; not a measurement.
{"formula": "Ba2Ag2TeSeF2", "space_group": "P4mm", "property": "second-order optical susceptibility", "method": {"name": "r²SCAN perturbation theory to third order, for the electrons at low frequency with the ions held", "program": "The DFT code, with our own scripts for the figures over directions", "known_error": "In our tests on 17 crystals with gaps over 1.5 eV in r²SCAN, a main entry was typically 15% from the one measured with infrared light and at worst 3 times it, in NaNO₂, and small entries were far rougher."}, "notes": ["The response has local fields but no excitons, and keeps r²SCAN's own gap, which is about 1.8 eV on its k-mesh, though a mesh can miss the band edges.", "d is half of χ⁽²⁾, in Voigt's notation with x, y and z along a, b and c. Symmetry, and Kleinman's at low frequency, gives the entries that aren't listed, and all change sign in the inverted crystal.", "A powder's d is Kurtz and Perry's root mean square over orientations, which ignores phase matching. The largest d is a size, without its sign.", "The values leave out spin–orbit coupling.", "The remaining notes are on the crystal's structure and ground state.", "r²SCAN puts Cu's and Ag's filled d levels too high, so such a compound's gap is typically 0.6 to 1.1 eV too narrow, and can close.", "With spin–orbit coupling a gap in r²SCAN is usually too narrow, so it needn't be nearer the real one than the gap without."], "structure": {"cell": {"a": 4.449, "c": 9.616}, "sites": [["Ag", "2c", 0.5, 0, 0], ["Ba", "1a", 0, 0, 0.3269], ["Ba", "1b", 0.5, 0.5, 0.6307], ["Te", "1a", 0, 0, 0.8102], ["Se", "1b", 0.5, 0.5, 0.1773], ["F", "2c", 0.5, 0, 0.4818]], "relaxed_in": "r²SCAN", "starting_structure": "a calculated one from the Open Quantum Materials Database"}, "values": {"powder_d_pm_per_V": 3.14, "largest_d_with_pump_and_harmonic_polarised_alike_pm_per_V": 3.73, "light_polarised_for_that_d": "at θ = 53° from z, at any φ", "d_pm_per_V": {"d31": 3.03, "d33": 1.12}, "refractive_indices_for_light_polarised": {"across c": 2.411, "along c": 2.12}, "miller_ratio_pm_per_V": 0.038}, "ground_state": {"method": "r²SCAN", "program": "dft", "energy_above_hull_meV_per_atom": 4, "magnetic_order": "none"}, "notes_on_the_results": {"notes": ["Miller's ratio is the powder's d over the cube of the mean linear susceptibility. The run bounds its own numerical error at 0.01 pm/V in an entry of d."]}, "run_times": {"this_property": ["r²SCAN DFPT Raman tensors and χ⁽²⁾ with their ground state (8 atoms, 75 k-points, 256-point k-mesh for the density and further k-points of its own for the field's response): 2.1 min on 16 vCPUs (Intel Xeon)."]}}